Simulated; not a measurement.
{"series": "Core levels of the products of the adsorption of the hydrogen halides on hydroxylated bixbyite In₂O₃(111), with 3.4 bridging OH per nm²", "what_changes": "the halogen", "about": "These values are gathered from the members' own records, and the series may have further members that aren't given here. A pair of members is compared in the methods that have both. The methods disagree on it if two put it in opposite orders, each by more than any stated margin, and it's otherwise too close to tell if one is within that margin. Signs are counted likewise. A percentage is null where the mean size is within the margin. Agreement between methods doesn't show that they're right.", "quantities": [{"quantity": "shift of the named atom's line from the free molecule's, in eV", "methods_and_checks": ["Plane-wave PAW DFT in VASP 6.6.1, as the difference of total energies with and without a core hole, corrected on a surface for the hole's periodic images. Each functional takes the same structure, which r²SCAN+rVV10 in our DFT code relaxed, mostly from a learned potential's proposal. Each element's binding energies are tied to one measured line, so the functionals' agreement on their size shows little, and it's their changes between members that test them. The runs have a frozen core, and on our test molecules r²SCAN's 2p shifts of Al, Si, P and S were on average 6 to 7% larger than all-electron PySCF's, by up to 0.6 eV, and some metals' were off by as large a share or more. A small shift whose initial- and final-state parts nearly cancel can be off by a larger one. A member with unlike atoms of an element gives the sort that its note names. Unless the quantity names an element, that atom can be of another element from one member to the next, as the one that binds comes first. Outside metals each face has its own zero, its vacuum level, so a change of binding energy between faces includes that of their potentials, and spectra wouldn't show it as it stands. Members can differ in their site and coverage, and their own records have the known errors."], "members": [{"member": "HF", "note": "1s of F, bonded to In of the surface; counted from free HF's F bonded to H; its sort is unchecked against measurements", "r²SCAN": -6.49, "HSE06": -6.6, "PBEsol": -6.45}, {"member": "HCl", "note": "2p3/2 of Cl, bonded to In of the surface; counted from free HCl's Cl bonded to H; its sort is unchecked against measurements", "r²SCAN": -4.53, "HSE06": -4.56, "PBEsol": -4.52}, {"member": "HBr", "note": "3d5/2 of Br, bonded to In of the surface; counted from free HBr's Br bonded to H; its sort is unchecked against measurements", "r²SCAN": -4.36, "HSE06": -4.36, "PBEsol": -4.31}], "agreement": {"margin": 0.1, "all methods": {"on_each_member's_sign": {"agree": 3, "disagree": 0}, "on_each_pair's_order": {"agree": 3, "disagree": 0}}, "HSE06 against r²SCAN": {"on_each_member's_sign": {"agree": 3, "disagree": 0}, "on_each_pair's_order": {"agree": 3, "disagree": 0}, "mean_difference": -0.0467, "mean_absolute_difference_as_percent_of_the_mean_size": 0.9, "mean_absolute_difference_in_changes_between_members_as_percent_of_their_mean_size": 5.2}, "PBEsol against r²SCAN": {"on_each_member's_sign": {"agree": 3, "disagree": 0}, "on_each_pair's_order": {"agree": 3, "disagree": 0}, "mean_difference": 0.0333, "mean_absolute_difference_as_percent_of_the_mean_size": 0.7, "mean_absolute_difference_in_changes_between_members_as_percent_of_their_mean_size": 1.9}}}, {"quantity": "shift from the substrate's own line, of a surface atom that the species has changed, in eV", "methods_and_checks": ["Plane-wave PAW DFT in VASP 6.6.1, as the difference of total energies with and without a core hole, corrected on a surface for the hole's periodic images. Each functional takes the same structure, which r²SCAN+rVV10 in our DFT code relaxed, mostly from a learned potential's proposal. Each element's binding energies are tied to one measured line, so the functionals' agreement on their size shows little, and it's their changes between members that test them. The runs have a frozen core, and on our test molecules r²SCAN's 2p shifts of Al, Si, P and S were on average 6 to 7% larger than all-electron PySCF's, by up to 0.6 eV, and some metals' were off by as large a share or more. A small shift whose initial- and final-state parts nearly cancel can be off by a larger one. A member with unlike atoms of an element gives the sort that its note names. Unless the quantity names an element, that atom can be of another element from one member to the next, as the one that binds comes first. Outside metals each face has its own zero, its vacuum level, so a change of binding energy between faces includes that of their potentials, and spectra wouldn't show it as it stands. Members can differ in their site and coverage, and their own records have the known errors."], "members": [{"member": "HF", "note": "3d5/2 of surface In bonded to 5 O, and to F of the species; its sort is unchecked against measurements", "r²SCAN": 0.44, "HSE06": 0.46, "PBEsol": 0.41}, {"member": "HCl", "note": "3d5/2 of surface In bonded to 5 O, and to Cl of the species; its sort is unchecked against measurements", "r²SCAN": 0.56, "HSE06": 0.57, "PBEsol": 0.52}, {"member": "HBr", "note": "3d5/2 of surface In bonded to 5 O, and to Br of the species; its sort is unchecked against measurements", "r²SCAN": 0.63, "HSE06": 0.64, "PBEsol": 0.58}], "agreement": {"margin": 0.1, "all methods": {"on_each_member's_sign": {"agree": 3, "disagree": 0}, "on_each_pair's_order": {"agree": 2, "disagree": 0, "too_close_to_tell": 1}}, "HSE06 against r²SCAN": {"on_each_member's_sign": {"agree": 3, "disagree": 0}, "on_each_pair's_order": {"agree": 2, "disagree": 0, "too_close_to_tell": 1}, "mean_difference": 0.0133, "mean_absolute_difference_as_percent_of_the_mean_size": 2.5, "mean_absolute_difference_in_changes_between_members_as_percent_of_their_mean_size": 5.3}, "PBEsol against r²SCAN": {"on_each_member's_sign": {"agree": 3, "disagree": 0}, "on_each_pair's_order": {"agree": 2, "disagree": 0, "too_close_to_tell": 1}, "mean_difference": -0.04, "mean_absolute_difference_as_percent_of_the_mean_size": 7.4, "mean_absolute_difference_in_changes_between_members_as_percent_of_their_mean_size": 10.5}}}]}